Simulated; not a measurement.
{"material": "Mo₅Si₃ on GaSb(001)", "family": "metallic compounds on III–V and II–VI semiconductors", "design": {"semiconductor": "GaSb", "face": "(001)", "contact": "Mo5Si3"}, "name": "Mo₅Si₃ on GaSb(001)", "semiconductor": "GaSb", "semiconductor_face": "(001)", "contact": "Mo5Si3", "contact_structure": "relaxed from COD 1537674", "contact_space_group": "I4/mcm", "spin": "none, so any magnetic order is left out", "terminating_element": null, "segregated_element": null, "method": "Periodic cells of alternating semiconductor and contact, each with two interfaces and its own orientation of the contact, which takes the strain. The learned potential PET-MAD chose each cell's endings and arrangement. Our DFT code then relaxed all but the semiconductor's middle in r²SCAN (PAW, 480 eV). A barrier joins r²SCAN's Fermi level to the bulk's HSE06 band edges through the electrostatic potential in that middle, with spin–orbit coupling in the valence edge. It and the interface energy are means of the cell's two interfaces. The interface energy is against the bulk semiconductor and the strained contact, whose strain energy is the learned potential's, at the chemical potentials given, which are in the middle of any range that is left free, and against the pure element for any added atoms. That with no reservoir has each cell at the potentials that favour it least, of those that the two crystals allow. A relaxation has settled once its forces are under 0.12 eV/Å and the next step promises under 0.03 eV, or once they are under 0.35 eV/Å and two steps have gained under 0.03 eV.", "check_against_measurements": {"summary": "This method failed its comparison with measurements on such contacts. Against 47 published barriers of cleanly laid contacts on III–V crystals, nearly all pure metals and two on an antimony-covered face, it was 0.30 eV off (root mean square), and 0.19 eV too low on average. The difference between two contacts on one crystal was 0.22 eV off, which is worse than the 0.17 eV of predicting none, though the difference between two semiconductors under one metal did beat that. These compounds, the ordered alloys and interface energies are unchecked. So these values are this method's, and aren't known to be a real contact's.", "properties": {}}, "notes": ["with one cell, the barrier is that of the arrangement found, and another search could give a different one", "every interface is clean and at 0 K; the search lets the outer 3 to 4 Å of each crystal mix, which for a reactive metal can take up most or all of the contact, as that may be only 11 Å thick", "the search is short and can miss the lowest arrangement, and the barriers have no image lowering or band bending", "the k-mesh is shifted to leave out the zone's centre, so states at a band's very edge aren't sampled; a negative barrier means that the Fermi level lies in the band, and its size is rough", "VASP supplied the band edges' small steps from the k-mesh to the true extrema, and the spin–orbit shift"], "electron_barrier_eV": 0.39, "hole_barrier_eV": 0.15, "hse06_band_gap_eV": 0.54, "interface_energy_J_per_m2": 1.67, "interface_energy_with_no_reservoir_J_per_m2": 1.79, "values_are": "means over the cells", "cells_without_a_result": 0, "barrier_standard_error_eV": 0.14, "barrier_standard_error_is": "from the 0.14 eV by which such a contact's cells usually scatter", "chemical_potentials_against_the_elements_eV": {"Ga": -0.23, "Sb": -0.23, "Mo": -0.32, "Si": -0.53}, "cells": [{"contact_face": "(100)", "contact_strains_percent": [0.6, -0.9], "area_angstrom2": 94.0, "formula": "Ga47Mo57Sb45Si36", "electron_barrier_eV": 0.39, "hole_barrier_eV": 0.15, "interface_energy_J_per_m2": 1.67, "k_mesh": [4, 4, 1], "largest_force_eV_per_angstrom": 0.061, "relaxation_settled": true, "thickest_mixed_layer_angstrom": 0.3, "contact_atoms": 93, "contact_atoms_over_3.6_angstrom_from_the_semiconductors": 63, "structure_from_the_learned_potential": {"lattice_angstrom": [[4.336, 8.672, 0.0], [-8.672, 4.336, 0.0], [4.164, -0.619, 42.304]], "species": ["Mo", "Mo", "Mo", "Mo", "Si", "Mo", "Si", "Mo", "Mo", "Si", "Mo", "Si", "Mo", "Mo", "Mo", "Mo", "Si", "Si", "Si", "Si", "Mo", "Mo", "Mo", "Mo", "Ga", "Mo", "Sb", "Sb", "Sb", "Sb", "Sb", "Ga", "Ga", "Ga", "Ga", "Ga", "Sb", "Sb", "Sb", "Sb", "Sb", "Ga", "Ga", "Ga", "Ga", "Ga", "Sb", "Sb", "Sb", "Sb", "Sb", "Ga", "Ga", "Ga", "Ga", "Ga", "Sb", "Sb", "Sb", "Sb", "Sb", "Ga", "Ga", "Ga", "Ga", "Ga", "Sb", "Sb", "Sb", "Sb", "Sb", "Ga", "Ga", "Ga", "Ga", "Ga", "Sb", "Sb", "Sb", "Sb", "Sb", "Ga", "Ga", "Ga", "Ga", "Ga", "Sb", "Sb", "Sb", "Sb", "Sb", "Ga", "Ga", "Ga", "Ga", "Ga", "Sb", "Sb", "Sb", "Sb", "Sb", "Ga", "Ga", "Ga", "Ga", "Ga", "Sb", "Sb", "Sb", "Sb", "Sb", "Ga", "Ga", "Ga", "Ga", "Ga", "Ga", "Si", "Si", "Si", "Si", "Mo", "Mo", "Mo", "Mo", "Si", "Si", "Si", "Si", "Mo", "Mo", "Mo", "Mo", "Mo", "Mo", "Mo", "Mo", "Si", "Si", "Si", "Si", "Mo", "Mo", "Mo", "Mo", "Mo", "Mo", "Mo", "Mo", "Si", "Si", "Si", "Si", "Mo", "Mo", "Mo", "Mo", "Mo", "Mo", "Si", "Si", "Mo", "Mo", "Si", "Si", "Mo", "Mo", "Mo", "Mo", "Si", "Si", "Si", "Si", "Mo", "Mo", "Mo", "Mo", "Mo", "Mo", "Mo", "Mo", "Si", "Si", "Si", "Si"], "cartesian_positions_angstrom": [[-1.908, 3.552, -17.234], [-6.217, 5.73, -17.209], [2.218, 6.338, -17.185], [-2.116, 8.524, -17.156], [-2.033, 6.027, -16.464], [0.155, 10.334, -16.451], [0.156, 4.931, -16.451], [2.35, 9.298, -16.426], [-4.152, 12.537, -16.412], [-6.343, 8.224, -16.409], [-1.992, 11.421, -16.384], [-4.183, 7.13, -16.379], [0.002, 7.368, -15.714], [0.25, 2.457, -15.708], [-4.063, 4.619, -15.691], [-4.251, 9.605, -15.581], [-6.613, 4.85, -14.888], [-2.36, 2.688, -14.888], [2.644, 7.277, -14.866], [-1.631, 9.379, -14.706], [-1.231, 4.829, -14.421], [-2.72, 7.157, -14.298], [-5.738, 6.997, -14.294], [1.562, 5.144, -14.272], [0.973, 9.189, -14.052], [-4.68, 2.657, -13.696], [-3.335, 11.555, -13.591], [0.262, 2.897, -13.002], [-0.187, 6.957, -12.923], [-4.148, 5.214, -12.9], [-4.48, 8.896, -12.832], [2.193, 6.218, -11.731], [-3.069, 2.185, -11.666], [-6.305, 6.543, -11.518], [-1.555, 10.88, -11.407], [-2.326, 6.551, -11.368], [2.175, 8.626, -10.274], [-2.151, 4.247, -9.991], [-6.497, 4.363, -9.96], [-2.186, 8.753, -9.884], [-6.506, 8.643, -9.861], [4.268, 8.703, -8.55], [0.091, 8.615, -8.517], [-4.313, 4.363, -8.428], [-0.027, 4.288, -8.387], [-4.352, 8.738, -8.342], [0.018, 10.812, -6.94], [-4.325, 6.521, -6.885], [-4.349, 10.923, -6.9], [-0.018, 2.125, -6.898], [0.005, 6.493, -6.91], [2.168, 6.504, -5.366], [-2.168, 2.168, -5.366], [-2.168, 6.504, -5.366], [-2.168, 10.84, -5.366], [-6.504, 6.504, -5.366], [2.168, 8.672, -3.833], [-2.168, 4.336, -3.833], [-2.168, 8.672, -3.833], [-6.504, 4.336, -3.833], [-6.504, 8.672, -3.833], [-4.336, 8.672, -2.3], [0.0, 0.0, -2.3], [0.0, 4.336, -2.3], [0.0, 8.672, -2.3], [-4.336, 4.336, -2.3], [-4.336, 10.84, -0.766], [0.0, 2.168, -0.766], [0.0, 6.504, -0.766], [0.0, 10.84, -0.766], [-4.336, 6.504, -0.766], [-2.168, 6.504, 0.766], [-2.168, 10.84, 0.766], [-6.504, 6.504, 0.766], [2.168, 6.504, 0.766], [-2.168, 2.168, 0.766], [-2.168, 8.672, 2.3], [-6.504, 4.336, 2.3], [-6.504, 8.672, 2.3], [2.168, 8.672, 2.3], [-2.168, 4.336, 2.3], [0.0, 4.336, 3.833], [0.0, 8.672, 3.833], [-4.336, 4.336, 3.833], [-4.336, 8.672, 3.833], [0.0, 0.0, 3.833], [0.0, 6.504, 5.366], [0.0, 10.84, 5.366], [-4.336, 6.504, 5.366], [-4.336, 10.84, 5.366], [0.0, 2.168, 5.366], [-6.511, 6.503, 6.882], [2.153, 6.486, 6.926], [-2.168, 2.166, 6.901], [-2.153, 6.519, 6.924], [-2.162, 10.838, 6.882], [-6.506, 4.334, 8.398], [-2.182, 4.324, 8.449], [2.18, 8.681, 8.452], [-2.114, 8.714, 8.458], [2.112, 4.289, 8.459], [-4.337, 8.666, 9.892], [-4.37, 4.396, 9.954], [-4.304, 12.942, 9.958], [0.062, 8.729, 10.061], [-0.067, 4.269, 10.061], [-4.444, 10.768, 11.472], [-4.233, 6.564, 11.475], [-0.002, 6.501, 11.521], [-4.432, 2.329, 11.613], [0.082, 1.999, 11.617], [-6.35, 6.852, 13.057], [-2.334, 10.482, 13.058], [2.11, 6.789, 13.119], [-2.11, 6.212, 13.119], [-1.307, 0.969, 13.704], [-3.038, 3.35, 13.705], [0.209, 9.758, 14.736], [-0.211, 3.241, 14.735], [-4.707, 5.343, 14.775], [-3.971, 11.983, 14.776], [-2.082, 5.1, 15.38], [2.077, 7.894, 15.384], [-2.274, 10.111, 15.557], [-6.402, 7.22, 15.558], [-0.006, 6.499, 16.007], [-2.174, 7.591, 16.029], [2.16, 5.403, 16.027], [-4.341, 8.667, 16.035], [-2.172, 2.161, 16.201], [0.018, 1.096, 16.274], [-4.363, 3.228, 16.276], [-6.509, 4.327, 16.326], [-4.489, 11.109, 17.026], [-4.196, 6.222, 17.025], [-0.127, 8.933, 17.026], [0.115, 4.063, 17.028], [-2.508, 4.181, 17.809], [2.498, 8.813, 17.811], [-1.826, 10.969, 17.903], [-6.858, 6.362, 17.9], [-5.739, 8.573, 18.334], [-1.412, 6.394, 18.309], [1.404, 6.599, 18.307], [-2.94, 8.757, 18.332], [-0.765, 2.285, 18.875], [-5.085, 4.456, 18.892], [-7.931, 4.201, 18.891], [-3.577, 2.036, 18.875], [-4.697, 10.66, 19.447], [-0.364, 8.495, 19.44], [0.354, 4.506, 19.438], [-3.984, 6.673, 19.446], [-6.626, 6.813, 20.331], [-2.282, 4.646, 20.302], [2.27, 8.346, 20.309], [-2.056, 10.514, 20.34], [2.159, 5.419, 21.043], [-2.172, 7.585, 21.045], [-0.015, 1.076, 21.056], [-4.338, 3.243, 21.057], [-0.006, 6.502, 21.042], [-4.342, 8.666, 21.046], [-2.177, 2.16, 21.057], [-6.51, 4.329, 21.057], [-0.125, 3.563, 21.791], [-4.445, 5.725, 21.788], [0.113, 9.429, 21.809], [-4.233, 11.601, 21.792], [-1.82, 5.582, 22.661], [-6.158, 7.757, 22.652], [1.806, 7.418, 22.684], [-2.531, 9.575, 22.68], [-1.426, 0.956, 23.24], [-5.749, 3.118, 23.232], [-2.924, 3.354, 23.248], [-7.259, 5.531, 23.224], [-0.754, 7.708, 23.739], [-5.096, 9.87, 23.717], [0.732, 5.299, 23.719], [-3.586, 7.449, 23.726], [-0.374, 3.083, 24.268], [-4.686, 5.243, 24.246], [0.342, 9.9, 24.299], [-3.971, 12.062, 24.25]]}, "structure_relaxed_in_r2scan": {"lattice_angstrom": [[4.336, 8.672, 0.0], [-8.672, 4.336, 0.0], [4.168, -0.634, 42.286]], "species": ["Mo", "Mo", "Mo", "Mo", "Si", "Mo", "Si", "Mo", "Mo", "Si", "Mo", "Si", "Mo", "Mo", "Mo", "Mo", "Si", "Si", "Si", "Si", "Mo", "Mo", "Mo", "Mo", "Ga", "Mo", "Sb", "Sb", "Sb", "Sb", "Sb", "Ga", "Ga", "Ga", "Ga", "Ga", "Sb", "Sb", "Sb", "Sb", "Sb", "Ga", "Ga", "Ga", "Ga", "Ga", "Sb", "Sb", "Sb", "Sb", "Sb", "Ga", "Ga", "Ga", "Ga", "Ga", "Sb", "Sb", "Sb", "Sb", "Sb", "Ga", "Ga", "Ga", "Ga", "Ga", "Sb", "Sb", "Sb", "Sb", "Sb", "Ga", "Ga", "Ga", "Ga", "Ga", "Sb", "Sb", "Sb", "Sb", "Sb", "Ga", "Ga", "Ga", "Ga", "Ga", "Sb", "Sb", "Sb", "Sb", "Sb", "Ga", "Ga", "Ga", "Ga", "Ga", "Sb", "Sb", "Sb", "Sb", "Sb", "Ga", "Ga", "Ga", "Ga", "Ga", "Sb", "Sb", "Sb", "Sb", "Sb", "Ga", "Ga", "Ga", "Ga", "Ga", "Ga", "Si", "Si", "Si", "Si", "Mo", "Mo", "Mo", "Mo", "Si", "Si", "Si", "Si", "Mo", "Mo", "Mo", "Mo", "Mo", "Mo", "Mo", "Mo", "Si", "Si", "Si", "Si", "Mo", "Mo", "Mo", "Mo", "Mo", "Mo", "Mo", "Mo", "Si", "Si", "Si", "Si", "Mo", "Mo", "Mo", "Mo", "Mo", "Mo", "Si", "Si", "Mo", "Mo", "Si", "Si", "Mo", "Mo", "Mo", "Mo", "Si", "Si", "Si", "Si", "Mo", "Mo", "Mo", "Mo", "Mo", "Mo", "Mo", "Mo", "Si", "Si", "Si", "Si"], "cartesian_positions_angstrom": [[-1.927, 3.578, -17.27], [-6.224, 5.756, -17.231], [2.216, 6.352, -17.154], [-2.135, 8.55, -17.177], [-2.031, 6.06, -16.466], [0.153, 10.354, -16.452], [0.154, 4.951, -16.445], [2.366, 9.331, -16.414], [-4.152, 12.545, -16.438], [-6.351, 8.24, -16.391], [-2.011, 11.425, -16.365], [-4.194, 7.162, -16.377], [-0.001, 7.402, -15.649], [0.23, 2.442, -15.715], [-4.084, 4.64, -15.668], [-4.261, 9.649, -15.539], [-6.638, 4.862, -14.906], [-2.355, 2.696, -14.919], [2.646, 7.335, -14.832], [-1.603, 9.413, -14.699], [-1.271, 4.829, -14.446], [-2.73, 7.224, -14.336], [-5.73, 6.984, -14.311], [1.58, 5.196, -14.282], [1.032, 9.205, -14.017], [-4.645, 2.669, -13.697], [-3.391, 11.622, -13.612], [0.301, 2.961, -13.017], [-0.235, 6.893, -12.9], [-4.108, 5.246, -12.896], [-4.511, 8.87, -12.838], [2.178, 6.221, -11.69], [-3.019, 2.144, -11.676], [-6.279, 6.529, -11.508], [-1.534, 10.855, -11.448], [-2.315, 6.495, -11.253], [2.17, 8.6, -10.256], [-2.138, 4.176, -9.958], [-6.507, 4.324, -9.97], [-2.189, 8.756, -9.89], [-6.514, 8.626, -9.835], [4.261, 8.69, -8.544], [0.089, 8.602, -8.506], [-4.324, 4.343, -8.428], [-0.022, 4.268, -8.357], [-4.349, 8.727, -8.338], [0.015, 10.801, -6.934], [-4.325, 6.508, -6.886], [-4.348, 10.913, -6.895], [-0.014, 2.103, -6.885], [0.002, 6.486, -6.901], [2.168, 6.504, -5.366], [-2.168, 2.168, -5.366], [-2.168, 6.504, -5.366], [-2.168, 10.84, -5.366], [-6.504, 6.504, -5.366], [2.168, 8.672, -3.833], [-2.168, 4.336, -3.833], [-2.168, 8.672, -3.833], [-6.504, 4.336, -3.833], [-6.504, 8.672, -3.833], [-4.336, 8.672, -2.3], [0.0, 0.0, -2.3], [0.0, 4.336, -2.3], [0.0, 8.672, -2.3], [-4.336, 4.336, -2.3], [-4.336, 10.84, -0.766], [0.0, 2.168, -0.766], [0.0, 6.504, -0.766], [0.0, 10.84, -0.766], [-4.336, 6.504, -0.766], [-2.168, 6.504, 0.766], [-2.168, 10.84, 0.766], [-6.504, 6.504, 0.766], [2.168, 6.504, 0.766], [-2.168, 2.168, 0.766], [-2.168, 8.672, 2.3], [-6.504, 4.336, 2.3], [-6.504, 8.672, 2.3], [2.168, 8.672, 2.3], [-2.168, 4.336, 2.3], [0.0, 4.336, 3.833], [0.0, 8.672, 3.833], [-4.336, 4.336, 3.833], [-4.336, 8.672, 3.833], [0.0, 0.0, 3.833], [0.0, 6.504, 5.366], [0.0, 10.84, 5.366], [-4.336, 6.504, 5.366], [-4.336, 10.84, 5.366], [0.0, 2.168, 5.366], [-6.514, 6.496, 6.878], [2.148, 6.502, 6.931], [-2.168, 2.168, 6.902], [-2.149, 6.507, 6.931], [-2.159, 10.847, 6.878], [-6.507, 4.335, 8.398], [-2.169, 4.315, 8.464], [2.162, 8.694, 8.465], [-2.107, 8.72, 8.438], [2.102, 4.287, 8.437], [-4.34, 8.67, 9.835], [-4.365, 4.388, 9.952], [-4.314, 12.954, 9.952], [0.032, 8.761, 10.077], [-0.04, 4.247, 10.075], [-4.509, 10.755, 11.427], [-4.18, 6.587, 11.431], [-0.007, 6.503, 11.512], [-4.51, 2.349, 11.647], [0.156, 1.988, 11.645], [-6.244, 6.83, 13.051], [-2.449, 10.508, 13.049], [2.079, 6.873, 13.093], [-2.094, 6.132, 13.092], [-1.27, 1.023, 13.757], [-3.079, 3.312, 13.755], [0.176, 9.662, 14.72], [-0.179, 3.349, 14.727], [-4.722, 5.326, 14.736], [-3.961, 12.016, 14.732], [-2.076, 5.115, 15.398], [2.067, 7.888, 15.398], [-2.258, 10.107, 15.574], [-6.42, 7.235, 15.575], [-0.006, 6.5, 16.022], [-2.169, 7.602, 16.012], [2.156, 5.4, 16.015], [-4.341, 8.673, 15.974], [-2.171, 2.167, 16.119], [0.037, 1.137, 16.235], [-4.386, 3.196, 16.236], [-6.512, 4.329, 16.332], [-4.489, 11.143, 16.992], [-4.199, 6.194, 16.996], [-0.101, 8.942, 17.065], [0.088, 4.061, 17.078], [-2.537, 4.15, 17.78], [2.525, 8.858, 17.784], [-1.811, 10.99, 17.894], [-6.867, 6.351, 17.886], [-5.734, 8.556, 18.315], [-1.441, 6.379, 18.327], [1.431, 6.632, 18.316], [-2.945, 8.788, 18.304], [-0.756, 2.306, 18.898], [-5.07, 4.472, 18.881], [-7.944, 4.202, 18.878], [-3.585, 2.03, 18.89], [-4.699, 10.658, 19.436], [-0.382, 8.474, 19.452], [0.368, 4.545, 19.46], [-3.977, 6.693, 19.436], [-6.623, 6.832, 20.309], [-2.281, 4.658, 20.28], [2.262, 8.332, 20.291], [-2.065, 10.501, 20.317], [2.167, 5.426, 21.042], [-2.175, 7.596, 21.048], [-0.011, 1.075, 21.035], [-4.338, 3.246, 21.034], [-0.002, 6.513, 21.046], [-4.332, 8.678, 21.038], [-2.176, 2.157, 21.046], [-6.506, 4.331, 21.026], [-0.125, 3.562, 21.802], [-4.445, 5.729, 21.776], [0.11, 9.439, 21.798], [-4.228, 11.612, 21.799], [-1.814, 5.593, 22.634], [-6.141, 7.77, 22.616], [1.798, 7.412, 22.66], [-2.53, 9.578, 22.676], [-1.42, 0.949, 23.22], [-5.749, 3.133, 23.203], [-2.929, 3.344, 23.212], [-7.27, 5.534, 23.196], [-0.76, 7.724, 23.737], [-5.1, 9.871, 23.699], [0.72, 5.297, 23.693], [-3.595, 7.431, 23.708], [-0.404, 3.079, 24.281], [-4.688, 5.228, 24.23], [0.338, 9.901, 24.298], [-3.952, 12.047, 24.29]]}}], "notes_on_the_results": {"notes": ["the search could add or remove atoms at the chemical potentials given, as if from a reservoir, and the interface energy includes what that gained; had the two crystals been their only source, with pure elements left over, the same cells would give 1.79 J/m², or less if those elements reacted in turn", "the calculated gap is 0.2 to 0.4 eV narrower than the measured one"]}, "run_times": ["structure search with the learned potential PET-MAD, 2 runs (185 to 201 atoms): 1,029 to 1,398 s each on 16 vCPUs (AMD EPYC).", "r²SCAN relaxation in our DFT code (185 atoms): 475 s on 16 vCPUs (Intel Xeon).", "r²SCAN single point in our DFT code (185 atoms): 889 s on 60 vCPUs (Intel Xeon)."]}